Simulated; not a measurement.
{"formula": "MgTi2O5", "space_group": "C2/c", "property": "electric field gradients and quadrupole couplings", "method": {"name": "r²SCAN", "program": "dft", "known_error": "In our tests on 74 crystals, 83 quadrupole couplings of various elements lay typically 10% from the measured ones, and within 25% four times in five, though small ones can be far off."}, "notes": ["The gradients are for atoms at rest. Vzz is the tensor's principal value of largest size. A coupling is the size of eQVzz/h, for the isotope's tabulated quadrupole moment Q (Stone, IAEA, INDC(NDS)-0833, 2021). A site's number counts its element's sites in the structure's order.", "The remaining notes are on the crystal's structure and ground state.", "In a wide-gap oxide of Ti, V, Nb, Ta, Mo or W, the gap in r²SCAN is typically 0 to 15% below the measured edge of absorption, by our tests."], "caution": "Some of these results are doubtful; see the notes after them.", "structure": {"cell": {"a": 10.004, "b": 5.124, "c": 7, "beta": 110.33}, "sites": [["Mg", "4a", 0, 0, 0], ["Ti", "8f", 0.1343, 0.4843, 0.2216], ["O", "4e", 0, 0.2171, 0.25], ["O", "8f", 0.0864, 0.3518, 0.9458], ["O", "8f", 0.1942, 0.173, 0.6638]], "relaxed_in": "r²SCAN", "starting_structure": "a calculated one from the Open Quantum Materials Database"}, "values": {"sites": {"Mg": {"Vzz_1e21_V_per_m2": -0.83, "asymmetry": 0.32, "isotope": "25Mg", "quadrupole_coupling_size_MHz": 4.01, "highest_NQR_line_MHz": 1.18}, "Ti": {"Vzz_1e21_V_per_m2": 1.79, "asymmetry": 0.34, "Vzz_axis": "at 34° to its shortest bond (to O)", "isotope": "49Ti", "quadrupole_coupling_size_MHz": 10.7, "highest_NQR_line_MHz": 2.26}, "O1": {"Vzz_1e21_V_per_m2": -3.64, "asymmetry": 0.4, "isotope": "17O", "quadrupole_coupling_size_MHz": 2.25, "highest_NQR_line_MHz": 0.656}, "O2": {"Vzz_1e21_V_per_m2": 2.74, "asymmetry": 0.47, "isotope": "17O", "quadrupole_coupling_size_MHz": 1.7, "highest_NQR_line_MHz": 0.489}, "O3": {"Vzz_1e21_V_per_m2": -1.86, "asymmetry": 0.89, "isotope": "17O", "quadrupole_coupling_size_MHz": 1.15, "highest_NQR_line_MHz": 0.31}}}, "ground_state": {"method": "r²SCAN", "program": "dft", "energy_above_hull_meV_per_atom": 23, "magnetic_order": "none"}, "notes_on_the_results": {"notes": ["Where the asymmetry is near 1, Vzz's sign and axis say little.", "The remaining notes are on the crystal's structure and ground state.", "The crystal lies 23 meV per atom above another structure of this formula, one from the Materials Project in space group Cmcm."]}, "run_times": {"this_property": ["r²SCAN single point with electric field gradients (16 atoms, 240 k-points): 7 s on 16 vCPUs (AMD EPYC)."]}}